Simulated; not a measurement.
{"formula": "LaS2", "space_group": "Pnma", "property": "surface energy and band edges", "of": {"face": "(2 0 1)", "termination": "S, with S at 0.09 Å and 2 S at 0.30 Å beneath it as cut"}, "method": {"name": "r²SCAN on a slab, with HSE06 for the band edges that are marked so", "program": "dft", "known_error": "In our tests on ten faces, ionisation energies were on average 0.4 eV off in HSE06 and 0.8 in r²SCAN, and up to 1.1 and 1.7 too low (MgO), and seven faces' affinities 0.3 and 0.4 eV off on average, and up to 0.9 and 1.2; the surface energy is untested."}, "notes": ["The cut breaks 16.7 La–S (2.91 to 3.26 Å) and 1.0 S–S (2.10 Å) bonds per nm², for the two new faces together.", "The slab is bare and stoichiometric. A learned potential (PET-OMat) chose its cut and starting positions, from which r²SCAN relaxed it, with its middle held. A reconstruction may have been missed."], "caution": "Some of these results are doubtful; see the notes after them.", "values": {"surface_energy_J_per_m2": 0.59, "ionisation_energy_eV": 4.83, "electron_affinity_eV": 3.91, "ionisation_energy_hse06_eV": 5.16, "electron_affinity_hse06_eV": 3.86, "gap_at_face_eV": 0.92, "tensile_surface_stress_averaged_over_directions_N_per_m": 0.2, "outer_atoms_move_out_from_slab_middle_A": {"S": 0.06}}, "structure": {"cell": {"a": 8.183, "b": 16.423, "c": 4.165}, "sites": [["La", "8d", 0.13, 0.1117, 0.216], ["S", "4c", 0.0995, 0.25, 0.6592], ["S", "4c", 0.3939, 0.25, 0.143], ["S", "8d", 0.1255, 0.5672, 0.2378]], "relaxed_in": "r²SCAN", "starting_structure": "a measured one from the Crystallography Open Database", "slab": {"atoms": 144, "thickness_A": 17.5, "surface_cell": {"a": 11.68, "b": 16.42, "gamma": 90.0}}}, "ground_state": {"method": "r²SCAN", "program": "dft", "energy_above_hull_meV_per_atom": 0, "magnetic_order": "none"}, "notes_on_the_results": {"notes": ["Relaxing forms new S–S bonds of 2.09 Å in place of severed ones.", "It moves S atoms by up to 1.3 Å, so the values are of a face that has rearranged, and may no longer end as it was cut.", "Another cut of this face gives 0.57 J/m².", "The remaining notes are on the crystal's structure and ground state.", "At its size, the gap in r²SCAN is typically 20 to 40% too narrow, by our tests, and can be under half the real one."]}, "run_times": {"this_property": ["The learned potential PET-OMat, first guess at the structure, which DFT may not use (24 atoms): 11 s on 4 vCPUs (AMD EPYC).", "The learned potential PET-OMat, screening and relaxations of candidate slabs, 3 runs (at most 128 atoms): from 37 s (1 face) to 3.7 min (16 faces) on 16 vCPUs (Intel Xeon), summing to 5.0 min.", "r²SCAN relaxation in a fixed cell, 10 runs (cell with vacuum): from 15 s (24 atoms, 18 k-points, 5 steps) to 2.4 min (144 atoms, 4 k-points, 6 steps) on 16 vCPUs (AMD EPYC), summing to 12 min.", "r²SCAN single point, 16 runs: from 10 s (48 atoms, 4 k-points, cell with vacuum) to 2.3 min (144 atoms, 6 k-points, cell with vacuum) on 16 vCPUs (AMD EPYC), summing to 10 min.", "r²SCAN single point, 2 runs (cell with vacuum): 14 s (24 atoms, 8 k-points) and 23 s (48 atoms, 4 k-points) on 4 vCPUs (AMD EPYC).", "r²SCAN single point with band energies, 5 runs (cell with vacuum): from 68 s (48 atoms, 28 k-points, bands at 26 k-points) to 5.0 min (144 atoms, 6 k-points, bands at 12 k-points) on 16 vCPUs (AMD EPYC), summing to 13 min.", "r²SCAN single point with band energies, 2 runs (24 atoms, bands at 1 k-point): 24 s (30 k-points) and 29 s (32 k-points) on 4 vCPUs (AMD EPYC).", "HSE06 single point with band energies (24 atoms, 30 k-points, bands at 1 k-point): 36 s on 32 vCPUs (AMD EPYC).", "HSE06 single point, 5 runs (cell with vacuum): from 37 s (24 atoms, 8 k-points) to 4.1 min (96 atoms, 2 k-points) on 16 vCPUs (AMD EPYC), summing to 11 min.", "Together these used 14 vCPU-hours.", "These runs were for 5 cuts of its faces together."]}}